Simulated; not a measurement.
{"material": "TiH₂ on InAlP₂(001)", "family": "metallic compounds on III–V and II–VI semiconductors", "design": {"semiconductor": "InAlP2", "face": "(001)", "contact": "TiH2"}, "name": "TiH₂ on InAlP₂(001)", "semiconductor": "InAlP2", "semiconductor_face": "(001)", "contact": "TiH2", "contact_structure": "relaxed from COD 2310984", "contact_space_group": "I4/mmm", "spin": "none, so any magnetic order is left out", "terminating_element": null, "segregated_element": null, "method": "Periodic cells of alternating semiconductor and contact, each with two interfaces and its own orientation of the contact, which takes the strain. The learned potential PET-MAD chose each cell's endings and arrangement. Our DFT code then relaxed all but the semiconductor's middle in r²SCAN (PAW, 480 eV). A barrier joins r²SCAN's Fermi level to the bulk's HSE06 band edges through the electrostatic potential in that middle, with spin–orbit coupling in the valence edge. It and the interface energy are means of the cell's two interfaces. The interface energy is against the bulk semiconductor and the strained contact, whose strain energy is the learned potential's, at the chemical potentials given, which are in the middle of any range that is left free, and against the pure element for any added atoms. That with no reservoir has each cell at the potentials that favour it least, of those that the two crystals allow with the difference between the two mixed elements held as given. A relaxation has settled once its forces are under 0.12 eV/Å and the next step promises under 0.03 eV, or once they are under 0.35 eV/Å and two steps have gained under 0.03 eV.", "check_against_measurements": {"summary": "This method failed its comparison with measurements on such contacts. Against 47 published barriers of cleanly laid contacts on III–V crystals, nearly all pure metals and two on an antimony-covered face, it was 0.30 eV off (root mean square), and 0.19 eV too low on average. The difference between two contacts on one crystal was 0.22 eV off, which is worse than the 0.17 eV of predicting none, though the difference between two semiconductors under one metal did beat that. These compounds, the ordered alloys and interface energies are unchecked. So these values are this method's, and aren't known to be a real contact's.", "properties": {}}, "notes": ["every interface is clean and at 0 K; the search lets the outer 3 to 4 Å of each crystal mix, which for a reactive metal can take up most or all of the contact, as that may be only 11 Å thick", "the search is short and can miss the lowest arrangement, and the barriers have no image lowering or band bending", "the k-mesh is shifted to leave out the zone's centre, so states at a band's very edge aren't sampled; a negative barrier means that the Fermi level lies in the band, and its size is rough", "VASP supplied the band edges' small steps from the k-mesh to the true extrema, and the spin–orbit shift", "the two mixed elements' chemical potentials differ as the energies of formation of InP and AlP do, or as nearly as the contact allows", "InAlP₂ is an ordered crystal, which stands for the alloy with equal parts"], "caution": "Some of these results are doubtful; see the notes after them.", "electron_barrier_eV": 0.9, "hole_barrier_eV": 1.33, "hse06_band_gap_eV": 2.23, "interface_energy_J_per_m2": 0.57, "interface_energy_with_no_reservoir_J_per_m2": 1.34, "values_are": "means over the cells", "cells_without_a_result": 0, "barrier_standard_error_eV": 0.07, "barrier_standard_error_is": "from the 0.14 eV by which such a contact's cells usually scatter", "chemical_potentials_against_the_elements_eV": {"In": -0.36, "Al": -1.1, "P": -0.36, "Ti": -0.82, "H": -0.41}, "cells": [{"contact_face": "(001)", "contact_strains_percent": [-0.7, -0.7], "area_angstrom2": 80.5, "formula": "H96Al20In20P47Ti56", "electron_barrier_eV": 0.95, "hole_barrier_eV": 1.28, "interface_energy_J_per_m2": 0.66, "rough_electron_barriers_at_the_semiconductors_upper_and_lower_faces_from_the_field_in_its_middle_eV": [0.81, 1.1], "k_mesh": [4, 4, 1], "largest_force_eV_per_angstrom": 0.06, "relaxation_settled": true, "thickest_mixed_layer_angstrom": 0.0, "contact_atoms": 152, "contact_atoms_over_3.6_angstrom_from_the_semiconductors": 96, "structure_from_the_learned_potential": {"lattice_angstrom": [[4.012, 8.024, 0.0], [-8.024, 4.012, 0.0], [0.267, -3.999, 38.99]], "species": ["H", "H", "H", "H", "H", "H", "H", "H", "H", "H", "H", "H", "H", "H", "H", "H", "Ti", "Ti", "Ti", "Ti", "Ti", "Ti", "Ti", "Ti", "H", "H", "H", "H", "H", "H", "H", "H", "H", "H", "H", "H", "H", "H", "H", "H", "Ti", "Ti", "Ti", "Ti", "Ti", "Ti", "Ti", "Ti", "P", "P", "P", "P", "P", "P", "In", "In", "In", "In", "In", "P", "P", "P", "P", "P", "Al", "Al", "Al", "Al", "Al", "P", "P", "P", "P", "P", "In", "In", "In", "In", "In", "P", "P", "P", "P", "P", "Al", "Al", "Al", "Al", "Al", "P", "P", "P", "P", "P", "In", "In", "In", "In", "In", "P", "P", "P", "P", "P", "Al", "Al", "Al", "Al", "Al", "P", "P", "P", "P", "P", "In", "In", "In", "In", "In", "P", "P", "P", "P", "P", "Al", "Al", "Al", "Al", "Al", "P", "P", "P", "P", "P", "P", "Ti", "Ti", "Ti", "Ti", "Ti", "Ti", "Ti", "Ti", "H", "H", "H", "H", "H", "H", "H", "H", "H", "H", "H", "H", "H", "H", "H", "H", "Ti", "Ti", "Ti", "Ti", "Ti", "Ti", "Ti", "Ti", "H", "H", "H", "H", "H", "H", "H", "H", "H", "H", "H", "H", "H", "H", "H", "H", "Ti", "Ti", "Ti", "Ti", "Ti", "Ti", "Ti", "Ti", "H", "H", "H", "H", "H", "H", "H", "H", "H", "H", "H", "H", "H", "H", "H", "H", "Ti", "Ti", "Ti", "Ti", "Ti", "Ti", "Ti", "Ti", "H", "H", "H", "H", "H", "H", "H", "H", "H", "H", "H", "H", "H", "H", "H", "H", "Ti", "Ti", "Ti", "Ti", "Ti", "Ti", "Ti", "Ti"], "cartesian_positions_angstrom": [[-0.39, 4.566, -16.2], [-3.429, 3.555, -16.197], [-2.419, 5.586, -16.192], [-1.405, 2.533, -16.189], [-2.413, 10.582, -16.152], [2.608, 5.567, -16.152], [1.601, 3.554, -16.162], [-3.414, 8.577, -16.146], [-5.423, 4.567, -16.16], [3.602, 7.573, -16.144], [-4.412, 6.572, -16.156], [0.594, 1.552, -16.152], [-1.401, 7.576, -16.148], [1.594, 8.571, -16.142], [-0.404, 9.57, -16.145], [0.592, 6.576, -16.146], [-1.91, 4.062, -15.194], [1.095, 5.058, -15.103], [-4.916, 3.066, -15.096], [-3.915, 10.084, -15.073], [-2.905, 7.072, -15.085], [-0.912, 1.054, -15.074], [-5.919, 6.068, -15.079], [0.092, 8.073, -15.038], [-1.436, 2.633, -14.058], [-2.41, 10.599, -14.045], [2.6, 5.547, -14.048], [-3.357, 3.591, -14.054], [-2.382, 5.498, -14.057], [-0.463, 4.531, -14.055], [3.602, 7.574, -14.034], [-3.408, 8.573, -14.035], [0.625, 1.584, -14.001], [-5.408, 4.603, -14.0], [1.6, 3.528, -14.0], [-4.437, 6.547, -13.995], [0.575, 6.577, -13.98], [-0.389, 9.566, -13.975], [1.555, 8.572, -13.972], [-1.373, 7.576, -13.962], [-2.894, 2.127, -12.878], [0.039, 3.082, -12.889], [-3.852, 5.044, -12.891], [-0.926, 5.994, -12.878], [-6.922, 4.075, -12.848], [-4.912, 8.073, -12.854], [2.094, 7.037, -12.833], [-1.91, 9.117, -12.824], [-3.921, 10.09, -11.962], [-0.946, 1.058, -11.922], [-2.865, 7.078, -11.878], [-4.913, 3.117, -11.824], [1.102, 5.003, -11.824], [-1.911, 4.048, -11.556], [-6.01, 5.988, -10.314], [-1.968, 9.586, -9.858], [1.973, 6.578, -9.848], [-2.004, 2.022, -9.695], [-2.008, 5.983, -9.669], [0.161, 2.04, -8.377], [-4.17, 5.988, -8.366], [-4.015, 10.032, -8.335], [0.041, 6.056, -8.211], [-0.028, 10.011, -8.207], [-4.065, 8.015, -7.04], [-7.965, 4.031, -7.041], [0.038, 3.999, -7.001], [-4.039, 4.035, -6.989], [0.002, 8.03, -6.894], [-6.016, 4.012, -5.684], [2.009, 4.01, -5.686], [2.063, 8.027, -5.704], [-1.998, 4.012, -5.73], [-2.057, 8.021, -5.703], [-2.006, 10.03, -4.14], [-6.018, 6.018, -4.14], [2.006, 6.018, -4.14], [-2.006, 2.006, -4.14], [-2.006, 6.018, -4.14], [0.0, 10.03, -2.588], [-4.012, 6.018, -2.588], [-4.012, 10.03, -2.588], [0.0, 2.006, -2.588], [0.0, 6.018, -2.588], [-4.012, 4.012, -1.294], [-4.012, 8.024, -1.294], [0.0, 0.0, -1.294], [0.0, 4.012, -1.294], [0.0, 8.024, -1.294], [-6.018, 4.012, 0.0], [2.006, 4.012, 0.0], [2.006, 8.024, 0.0], [-2.006, 4.012, 0.0], [-2.006, 8.024, 0.0], [-2.006, 10.03, 1.552], [-6.018, 6.018, 1.552], [2.006, 6.018, 1.552], [-2.006, 2.006, 1.552], [-2.006, 6.018, 1.552], [0.0, 10.03, 3.104], [-4.012, 6.018, 3.104], [-4.012, 10.03, 3.104], [0.0, 2.006, 3.104], [0.0, 6.018, 3.104], [-4.012, 4.012, 4.398], [-4.012, 8.024, 4.398], [0.0, 0.0, 4.398], [0.0, 4.012, 4.398], [0.0, 8.024, 4.398], [-6.01, 4.064, 5.726], [2.023, 3.983, 5.696], [2.004, 7.97, 5.722], [-2.018, 4.028, 5.702], [-2.013, 8.008, 5.672], [-2.007, 10.024, 7.17], [-2.09, 1.997, 7.196], [-2.023, 6.042, 7.257], [2.085, 5.938, 7.278], [-6.015, 6.067, 7.331], [0.03, 5.927, 8.763], [-0.113, 2.038, 8.768], [-0.072, 9.97, 8.798], [-3.891, 9.996, 8.855], [-3.984, 6.05, 8.922], [-0.618, 3.981, 10.044], [0.28, 7.929, 10.032], [0.013, 0.048, 10.047], [-4.286, 3.97, 10.095], [-3.496, 8.028, 10.255], [-6.2, 4.642, 11.48], [-1.442, 7.395, 11.522], [2.192, 8.012, 11.584], [-2.581, 3.388, 11.601], [0.419, 4.068, 12.081], [-4.597, 8.961, 12.105], [0.336, 9.121, 12.914], [-0.81, 2.047, 12.949], [-3.682, 11.151, 13.0], [-1.584, 5.165, 13.069], [-5.694, 6.946, 13.077], [1.434, 6.086, 13.078], [-4.538, 3.968, 13.099], [-2.724, 8.16, 13.384], [-0.192, 0.585, 14.099], [0.839, 7.637, 14.108], [-2.222, 1.569, 14.125], [-6.161, 3.549, 14.132], [0.781, 2.487, 14.144], [-4.125, 2.495, 14.159], [-5.136, 5.479, 14.159], [-1.2, 3.549, 14.163], [-3.081, 4.6, 14.169], [-1.072, 8.648, 14.187], [2.879, 6.624, 14.203], [-0.101, 5.638, 14.2], [1.875, 4.531, 14.224], [-2.149, 6.571, 14.236], [-3.163, 9.749, 14.258], [-4.246, 7.491, 14.278], [-6.688, 5.055, 15.255], [0.342, 4.047, 15.268], [-1.631, 10.12, 15.28], [2.346, 8.115, 15.286], [-2.649, 3.06, 15.296], [-3.657, 6.039, 15.295], [-0.621, 7.108, 15.298], [-4.672, 9.096, 15.333], [0.845, 2.549, 16.335], [-0.136, 5.567, 16.34], [-5.181, 5.554, 16.345], [-0.159, 0.568, 16.348], [2.858, 6.612, 16.357], [-6.166, 3.579, 16.357], [-1.146, 3.568, 16.355], [1.835, 4.555, 16.356], [-2.157, 1.569, 16.365], [-2.14, 6.579, 16.36], [-1.143, 8.609, 16.366], [0.872, 7.595, 16.367], [-4.165, 7.563, 16.364], [-3.144, 9.61, 16.368], [-4.145, 2.566, 16.373], [-3.142, 4.553, 16.37], [0.355, 9.088, 17.446], [1.36, 6.073, 17.428], [-3.659, 11.103, 17.433], [-2.658, 8.087, 17.43], [-1.64, 5.077, 17.429], [-0.651, 2.07, 17.434], [-5.674, 7.068, 17.422], [-4.659, 4.07, 17.438], [0.861, 7.577, 18.515], [1.862, 4.566, 18.509], [-3.153, 9.593, 18.512], [-2.151, 6.58, 18.509], [-1.146, 3.572, 18.516], [-0.145, 0.568, 18.516], [-5.157, 5.574, 18.512], [-4.155, 2.57, 18.521], [-2.149, 1.567, 18.523], [2.864, 6.579, 18.515], [-6.162, 3.572, 18.517], [-1.152, 8.584, 18.518], [-0.14, 5.576, 18.515], [0.854, 2.564, 18.515], [-4.162, 7.576, 18.508], [-3.149, 4.577, 18.514], [-1.65, 10.091, 19.595], [-0.648, 7.079, 19.593], [2.363, 8.084, 19.595], [-4.658, 9.082, 19.59], [-3.654, 6.08, 19.592], [-2.65, 3.076, 19.597], [0.359, 4.072, 19.594], [-6.661, 5.078, 19.595], [-1.153, 8.583, 20.671], [-0.148, 5.573, 20.673], [2.866, 6.573, 20.666], [-4.156, 7.581, 20.675], [-3.148, 4.579, 20.676], [-2.146, 1.57, 20.667], [0.87, 2.573, 20.674], [-6.152, 3.575, 20.672], [-4.157, 2.577, 20.673], [0.857, 7.579, 20.669], [-0.139, 0.564, 20.67], [-3.151, 9.579, 20.671], [-2.15, 6.579, 20.677], [-1.145, 3.582, 20.676], [1.866, 4.565, 20.674], [-5.156, 5.58, 20.678], [-3.646, 11.086, 21.742], [-2.655, 8.081, 21.764], [0.351, 9.094, 21.741], [1.358, 6.066, 21.748], [-5.655, 7.083, 21.77], [-4.65, 4.081, 21.763], [-1.649, 5.08, 21.769], [-0.638, 2.081, 21.745]]}, "structure_relaxed_in_r2scan": {"lattice_angstrom": [[4.012, 8.024, 0.0], [-8.024, 4.012, 0.0], [0.277, -4.025, 38.933]], "species": ["H", "H", "H", "H", "H", "H", "H", "H", "H", "H", "H", "H", "H", "H", "H", "H", "Ti", "Ti", "Ti", "Ti", "Ti", "Ti", "Ti", "Ti", "H", "H", "H", "H", "H", "H", "H", "H", "H", "H", "H", "H", "H", "H", "H", "H", "Ti", "Ti", "Ti", "Ti", "Ti", "Ti", "Ti", "Ti", "P", "P", "P", "P", "P", "P", "In", "In", "In", "In", "In", "P", "P", "P", "P", "P", "Al", "Al", "Al", "Al", "Al", "P", "P", "P", "P", "P", "In", "In", "In", "In", "In", "P", "P", "P", "P", "P", "Al", "Al", "Al", "Al", "Al", "P", "P", "P", "P", "P", "In", "In", "In", "In", "In", "P", "P", "P", "P", "P", "Al", "Al", "Al", "Al", "Al", "P", "P", "P", "P", "P", "In", "In", "In", "In", "In", "P", "P", "P", "P", "P", "Al", "Al", "Al", "Al", "Al", "P", "P", "P", "P", "P", "P", "Ti", "Ti", "Ti", "Ti", "Ti", "Ti", "Ti", "Ti", "H", "H", "H", "H", "H", "H", "H", "H", "H", "H", "H", "H", "H", "H", "H", "H", "Ti", "Ti", "Ti", "Ti", "Ti", "Ti", "Ti", "Ti", "H", "H", "H", "H", "H", "H", "H", "H", "H", "H", "H", "H", "H", "H", "H", "H", "Ti", "Ti", "Ti", "Ti", "Ti", "Ti", "Ti", "Ti", "H", "H", "H", "H", "H", "H", "H", "H", "H", "H", "H", "H", "H", "H", "H", "H", "Ti", "Ti", "Ti", "Ti", "Ti", "Ti", "Ti", "Ti", "H", "H", "H", "H", "H", "H", "H", "H", "H", "H", "H", "H", "H", "H", "H", "H", "Ti", "Ti", "Ti", "Ti", "Ti", "Ti", "Ti", "Ti"], "cartesian_positions_angstrom": [[-0.4, 4.581, -16.216], [-3.452, 3.57, -16.213], [-2.433, 5.6, -16.215], [-1.413, 2.547, -16.211], [-2.451, 10.599, -16.164], [2.621, 5.589, -16.166], [1.6, 3.556, -16.183], [-3.435, 8.619, -16.165], [-5.445, 4.59, -16.18], [3.604, 7.568, -16.163], [-4.446, 6.583, -16.18], [0.594, 1.569, -16.174], [-1.408, 7.601, -16.165], [1.573, 8.582, -16.161], [-0.419, 9.582, -16.16], [0.587, 6.6, -16.163], [-1.926, 4.071, -15.22], [1.114, 5.073, -15.167], [-4.959, 3.075, -15.153], [-3.924, 10.104, -15.049], [-2.935, 7.106, -15.158], [-0.917, 1.045, -15.143], [-5.936, 6.078, -15.07], [0.081, 8.092, -15.037], [-1.455, 2.591, -14.102], [-2.41, 10.634, -14.027], [2.581, 5.548, -14.045], [-3.417, 3.594, -14.097], [-2.409, 5.557, -14.111], [-0.43, 4.544, -14.11], [3.578, 7.617, -14.014], [-3.414, 8.564, -14.026], [0.591, 1.567, -13.986], [-5.446, 4.604, -13.975], [1.591, 3.542, -13.988], [-4.435, 6.573, -13.993], [0.588, 6.576, -13.998], [-0.43, 9.598, -13.983], [1.568, 8.584, -13.981], [-1.413, 7.589, -13.984], [-2.929, 2.155, -12.914], [-0.01, 3.079, -12.964], [-3.849, 5.056, -12.962], [-0.934, 5.991, -12.955], [-6.951, 4.115, -12.799], [-4.914, 8.061, -12.852], [2.078, 7.041, -12.826], [-1.93, 9.129, -12.817], [-3.936, 10.098, -11.943], [-1.044, 1.052, -11.824], [-2.823, 7.085, -11.804], [-4.92, 3.125, -11.787], [1.068, 4.997, -11.825], [-1.926, 4.077, -11.708], [-6.018, 5.946, -10.321], [-1.992, 9.607, -9.861], [2.02, 6.526, -9.855], [-1.969, 2.152, -9.666], [-2.03, 5.863, -9.652], [0.178, 2.047, -8.34], [-4.186, 5.973, -8.353], [-4.004, 10.03, -8.3], [0.044, 6.056, -8.243], [-0.021, 9.994, -8.232], [-4.05, 8.003, -7.035], [-7.978, 4.031, -7.028], [0.046, 4.011, -6.992], [-4.044, 4.017, -6.99], [0.003, 8.02, -6.911], [-6.019, 4.009, -5.674], [2.018, 4.013, -5.675], [2.05, 8.026, -5.693], [-2.0, 4.013, -5.72], [-2.046, 8.019, -5.696], [-2.006, 10.03, -4.14], [-6.018, 6.018, -4.14], [2.006, 6.018, -4.14], [-2.006, 2.006, -4.14], [-2.006, 6.018, -4.14], [0.0, 10.03, -2.588], [-4.012, 6.018, -2.588], [-4.012, 10.03, -2.588], [0.0, 2.006, -2.588], [0.0, 6.018, -2.588], [-4.012, 4.012, -1.294], [-4.012, 8.024, -1.294], [0.0, 0.0, -1.294], [0.0, 4.012, -1.294], [0.0, 8.024, -1.294], [-6.018, 4.012, 0.0], [2.006, 4.012, 0.0], [2.006, 8.024, 0.0], [-2.006, 4.012, 0.0], [-2.006, 8.024, 0.0], [-2.006, 10.03, 1.552], [-6.018, 6.018, 1.552], [2.006, 6.018, 1.552], [-2.006, 2.006, 1.552], [-2.006, 6.018, 1.552], [0.0, 10.03, 3.104], [-4.012, 6.018, 3.104], [-4.012, 10.03, 3.104], [0.0, 2.006, 3.104], [0.0, 6.018, 3.104], [-4.012, 4.012, 4.398], [-4.012, 8.024, 4.398], [0.0, 0.0, 4.398], [0.0, 4.012, 4.398], [0.0, 8.024, 4.398], [-6.011, 4.069, 5.71], [2.017, 3.992, 5.695], [2.001, 7.982, 5.711], [-2.013, 4.031, 5.705], [-2.012, 8.014, 5.671], [-1.998, 10.037, 7.167], [-2.089, 1.995, 7.208], [-2.009, 6.048, 7.263], [2.076, 5.955, 7.276], [-6.017, 6.064, 7.325], [0.039, 5.964, 8.786], [-0.106, 2.021, 8.779], [-0.072, 9.984, 8.809], [-3.898, 10.034, 8.823], [-3.987, 6.059, 8.898], [-0.574, 3.986, 10.027], [0.254, 7.958, 10.096], [0.016, 0.038, 10.092], [-4.272, 3.994, 10.097], [-3.506, 8.056, 10.184], [-6.151, 4.681, 11.493], [-1.534, 7.417, 11.515], [2.2, 7.985, 11.652], [-2.566, 3.39, 11.609], [0.407, 4.103, 12.092], [-4.515, 8.923, 12.108], [0.307, 9.027, 12.945], [-0.895, 2.067, 13.001], [-3.649, 11.201, 13.029], [-1.578, 5.242, 13.052], [-5.727, 6.897, 13.112], [1.529, 6.037, 13.204], [-4.506, 3.966, 13.126], [-2.696, 8.156, 13.496], [-0.196, 0.607, 14.115], [0.864, 7.588, 14.157], [-2.251, 1.536, 14.157], [-6.138, 3.575, 14.151], [0.761, 2.494, 14.167], [-4.116, 2.476, 14.163], [-5.14, 5.467, 14.174], [-1.19, 3.586, 14.193], [-3.064, 4.613, 14.181], [-1.052, 8.617, 14.239], [2.945, 6.627, 14.257], [-0.091, 5.617, 14.225], [1.887, 4.487, 14.295], [-2.12, 6.564, 14.277], [-3.176, 9.749, 14.306], [-4.257, 7.5, 14.312], [-6.709, 5.072, 15.274], [0.338, 4.032, 15.333], [-1.622, 10.134, 15.304], [2.361, 8.107, 15.316], [-2.636, 3.063, 15.293], [-3.67, 6.044, 15.315], [-0.591, 7.074, 15.349], [-4.677, 9.098, 15.424], [0.843, 2.543, 16.381], [-0.135, 5.556, 16.394], [-5.19, 5.561, 16.358], [-0.155, 0.568, 16.374], [2.87, 6.62, 16.407], [-6.171, 3.59, 16.365], [-1.159, 3.57, 16.382], [1.834, 4.54, 16.409], [-2.166, 1.567, 16.374], [-2.139, 6.561, 16.378], [-1.123, 8.606, 16.375], [0.886, 7.594, 16.396], [-4.182, 7.545, 16.403], [-3.134, 9.632, 16.396], [-4.13, 2.558, 16.37], [-3.131, 4.559, 16.372], [0.358, 9.085, 17.474], [1.375, 6.066, 17.479], [-3.648, 11.114, 17.476], [-2.654, 8.087, 17.424], [-1.642, 5.078, 17.473], [-0.666, 2.066, 17.469], [-5.677, 7.054, 17.478], [-4.648, 4.072, 17.434], [0.865, 7.579, 18.515], [1.859, 4.556, 18.523], [-3.15, 9.586, 18.502], [-2.153, 6.588, 18.498], [-1.15, 3.57, 18.52], [-0.149, 0.573, 18.518], [-5.154, 5.56, 18.505], [-4.154, 2.575, 18.502], [-2.152, 1.564, 18.521], [2.873, 6.581, 18.52], [-6.145, 3.577, 18.501], [-1.155, 8.58, 18.497], [-0.138, 5.568, 18.518], [0.843, 2.558, 18.519], [-4.152, 7.575, 18.498], [-3.152, 4.571, 18.502], [-1.645, 10.087, 19.551], [-0.647, 7.076, 19.557], [2.364, 8.08, 19.577], [-4.653, 9.075, 19.562], [-3.65, 6.076, 19.549], [-2.654, 3.074, 19.567], [0.356, 4.065, 19.585], [-6.656, 5.072, 19.565], [-1.159, 8.58, 20.615], [-0.151, 5.57, 20.632], [2.865, 6.566, 20.619], [-4.151, 7.567, 20.623], [-3.152, 4.584, 20.625], [-2.149, 1.569, 20.619], [0.871, 2.567, 20.634], [-6.147, 3.565, 20.618], [-4.161, 2.571, 20.618], [0.856, 7.567, 20.62], [-0.138, 0.561, 20.621], [-3.143, 9.572, 20.615], [-2.154, 6.573, 20.622], [-1.149, 3.577, 20.635], [1.867, 4.556, 20.632], [-5.144, 5.576, 20.624], [-3.643, 11.079, 21.652], [-2.654, 8.071, 21.677], [0.349, 9.08, 21.649], [1.358, 6.056, 21.674], [-5.648, 7.071, 21.693], [-4.647, 4.074, 21.676], [-1.652, 5.078, 21.694], [-0.638, 2.073, 21.671]]}}, {"contact_face": "(101)", "contact_strains_percent": [5.6, 0.8], "area_angstrom2": 80.5, "formula": "H99Al20In20P45Ti54", "electron_barrier_eV": 0.91, "hole_barrier_eV": 1.32, "interface_energy_J_per_m2": 0.54, "rough_electron_barriers_at_the_semiconductors_upper_and_lower_faces_from_the_field_in_its_middle_eV": [0.96, 0.85], "k_mesh": [6, 2, 1], "largest_force_eV_per_angstrom": 0.075, "relaxation_settled": true, "thickest_mixed_layer_angstrom": 0.0, "contact_atoms": 153, "contact_atoms_over_3.6_angstrom_from_the_semiconductors": 108, "structure_from_the_learned_potential": {"lattice_angstrom": [[4.012, 4.012, 0.0], [-12.035, 8.024, 0.0], [2.455, -4.264, 38.61]], "species": ["Ti", "Ti", "Ti", "Ti", "Ti", "Ti", "Ti", "Ti", "Ti", "H", "H", "H", "H", "H", "H", "H", "H", "H", "H", "H", "H", "H", "H", "H", "H", "H", "H", "Ti", "Ti", "Ti", "Ti", "Ti", "Ti", "Ti", "Ti", "Ti", "H", "H", "H", "H", "P", "P", "P", "P", "P", "In", "In", "In", "In", "In", "P", "P", "P", "P", "P", "Al", "Al", "Al", "Al", "Al", "P", "P", "P", "P", "P", "In", "In", "In", "In", "In", "P", "P", "P", "P", "P", "Al", "Al", "Al", "Al", "Al", "P", "P", "P", "P", "P", "In", "In", "In", "In", "In", "P", "P", "P", "P", "P", "Al", "Al", "Al", "Al", "Al", "P", "P", "P", "P", "P", "In", "In", "In", "In", "In", "P", "P", "P", "P", "P", "Al", "Al", "Al", "Al", "Al", "P", "P", "P", "P", "P", "H", "H", "H", "H", "H", "Ti", "Ti", "Ti", "Ti", "Ti", "Ti", "Ti", "Ti", "Ti", "H", "H", "H", "H", "H", "H", "H", "H", "H", "H", "H", "H", "H", "H", "H", "H", "H", "H", "Ti", "Ti", "Ti", "Ti", "Ti", "Ti", "Ti", "Ti", "Ti", "H", "H", "H", "H", "H", "H", "H", "H", "H", "H", "H", "H", "H", "H", "H", "H", "H", "H", "Ti", "Ti", "Ti", "Ti", "Ti", "Ti", "Ti", "Ti", "Ti", "H", "H", "H", "H", "H", "H", "H", "H", "H", "H", "H", "H", "H", "H", "H", "H", "H", "H", "Ti", "Ti", "Ti", "Ti", "Ti", "Ti", "Ti", "Ti", "Ti", "H", "H", "H", "H", "H", "H", "H", "H", "H", "H", "H", "H", "H", "H", "H", "H", "H", "H"], "cartesian_positions_angstrom": [[-9.753, 8.8, -15.627], [3.134, 3.89, -15.618], [-5.326, 4.355, -15.569], [-2.18, 5.228, -15.584], [-3.092, 2.085, -15.588], [0.018, 2.991, -15.582], [-6.609, 9.673, -15.549], [-4.426, 7.471, -15.5], [-7.541, 6.563, -15.5], [-11.083, 7.474, -15.096], [-3.505, 3.895, -15.059], [-2.62, 7.019, -14.974], [1.818, 2.56, -15.019], [-7.961, 8.369, -14.958], [-1.307, 1.666, -14.975], [-5.746, 6.14, -14.903], [-0.395, 4.778, -14.94], [-4.837, 9.256, -14.846], [-9.787, 8.792, -13.756], [3.06, 3.905, -13.732], [-5.345, 4.357, -13.685], [-2.162, 5.191, -13.679], [-3.087, 2.092, -13.684], [0.019, 3.006, -13.67], [-6.614, 9.729, -13.624], [-4.388, 7.523, -13.585], [-7.527, 6.621, -13.578], [-11.198, 7.531, -13.248], [-3.56, 3.913, -13.207], [-2.561, 6.977, -13.073], [1.826, 2.524, -13.115], [-7.98, 8.444, -13.053], [-1.309, 1.681, -13.074], [-5.709, 6.15, -13.002], [-0.375, 4.779, -13.018], [-4.812, 9.313, -12.904], [0.445, 1.234, -12.511], [-0.78, 6.612, -12.486], [-8.419, 10.238, -12.457], [-3.923, 5.663, -12.419], [-6.947, 4.64, -11.454], [-1.919, 3.653, -11.473], [-9.649, 7.705, -11.422], [1.466, 4.22, -11.428], [-6.255, 8.046, -11.378], [-2.037, 6.072, -10.206], [-10.019, 9.956, -10.039], [-5.933, 9.94, -9.669], [-6.002, 6.136, -9.666], [-1.996, 1.943, -9.638], [-3.883, 6.013, -8.353], [-8.077, 10.055, -8.341], [-0.135, 6.05, -8.364], [0.108, 1.979, -8.305], [-7.986, 6.035, -8.121], [-0.016, 4.038, -7.039], [-4.004, 4.012, -7.028], [-8.027, 12.035, -6.992], [-3.962, 7.984, -6.954], [-8.045, 8.086, -6.946], [-10.05, 8.026, -5.681], [-1.964, 8.021, -5.686], [-6.004, 8.025, -5.704], [1.989, 4.022, -5.724], [-2.005, 3.999, -5.722], [-6.018, 10.03, -4.14], [-2.006, 6.018, -4.14], [-6.018, 6.018, -4.14], [2.006, 2.006, -4.14], [-2.006, 2.006, -4.14], [-8.024, 6.018, -2.588], [0.0, 6.018, -2.588], [-4.012, 6.018, -2.588], [-8.024, 10.03, -2.588], [0.0, 2.006, -2.588], [-8.024, 8.024, -1.294], [-4.012, 4.012, -1.294], [-4.012, 8.024, -1.294], [0.0, 0.0, -1.294], [0.0, 4.012, -1.294], [-10.03, 8.024, 0.0], [-2.006, 8.024, 0.0], [-6.018, 8.024, 0.0], [2.006, 4.012, 0.0], [-2.006, 4.012, 0.0], [-6.018, 10.03, 1.552], [-2.006, 6.018, 1.552], [-6.018, 6.018, 1.552], [2.006, 2.006, 1.552], [-2.006, 2.006, 1.552], [-8.024, 6.018, 3.104], [0.0, 6.018, 3.104], [-4.012, 6.018, 3.104], [-8.024, 10.03, 3.104], [0.0, 2.006, 3.104], [-8.024, 8.024, 4.398], [-4.012, 4.012, 4.398], [-4.012, 8.024, 4.398], [0.0, 0.0, 4.398], [0.0, 4.012, 4.398], [-10.035, 8.05, 5.711], [-1.999, 8.003, 5.715], [-6.026, 7.979, 5.661], [2.008, 4.026, 5.702], [-2.0, 4.006, 5.707], [-6.019, 9.989, 7.161], [-6.071, 6.009, 7.253], [-1.991, 2.013, 7.268], [1.96, 2.047, 7.275], [-1.959, 5.996, 7.281], [-7.995, 10.014, 8.718], [-4.03, 6.038, 8.739], [-8.103, 5.958, 8.799], [0.059, 5.956, 8.876], [-0.028, 2.091, 8.889], [-4.028, 4.036, 9.993], [-11.913, 8.006, 9.981], [-8.102, 8.017, 9.992], [-4.036, 7.974, 10.136], [0.086, 4.037, 10.359], [-6.163, 7.615, 11.238], [-5.914, 4.012, 11.402], [-10.062, 8.325, 11.405], [-2.279, 4.598, 11.458], [2.352, 3.782, 11.457], [-7.939, 6.164, 12.486], [-0.361, 2.626, 12.524], [0.546, 5.706, 12.542], [-6.992, 9.437, 12.632], [-4.676, 7.101, 12.949], [-6.094, 5.837, 13.04], [-8.238, 8.008, 13.033], [-3.892, 3.5, 13.09], [1.443, 2.168, 13.083], [-2.929, 6.553, 13.101], [-7.499, 11.149, 13.09], [-5.202, 8.915, 13.152], [-0.731, 4.361, 13.253], [-1.712, 1.37, 13.278], [-8.793, 9.794, 13.667], [-4.294, 5.266, 13.679], [-3.348, 8.451, 13.702], [-9.658, 6.737, 13.698], [0.121, 0.884, 13.72], [-1.166, 6.186, 13.752], [1.059, 3.958, 13.793], [-2.126, 3.135, 13.814], [-6.523, 7.595, 13.786], [-8.302, 8.014, 14.968], [-6.062, 5.787, 14.987], [-3.871, 3.527, 15.016], [1.489, 2.189, 15.002], [-7.423, 11.125, 14.99], [-2.959, 6.654, 15.006], [-5.184, 8.886, 15.039], [-0.745, 4.415, 15.138], [-1.645, 1.285, 15.137], [-8.745, 9.795, 15.591], [-9.63, 6.698, 15.595], [-4.284, 5.324, 15.617], [-3.373, 8.464, 15.614], [-1.175, 6.229, 15.658], [0.174, 0.865, 15.639], [-6.517, 7.574, 15.638], [-2.094, 3.104, 15.695], [1.051, 3.964, 15.686], [-10.057, 8.48, 16.186], [-0.28, 2.649, 16.242], [-2.5, 4.909, 16.234], [-4.704, 7.132, 16.182], [-6.943, 9.381, 16.179], [2.867, 3.549, 16.214], [0.612, 5.775, 16.252], [-5.601, 4.018, 16.203], [-7.836, 6.245, 16.184], [-8.721, 9.806, 17.499], [1.071, 3.998, 17.575], [-1.154, 6.231, 17.554], [-3.369, 8.469, 17.512], [-9.61, 6.688, 17.498], [0.188, 0.883, 17.536], [-2.052, 3.107, 17.584], [-4.267, 5.344, 17.52], [-6.489, 7.58, 17.529], [-6.924, 9.383, 18.074], [2.878, 3.572, 18.104], [0.633, 5.796, 18.142], [-5.59, 4.026, 18.102], [-7.816, 6.256, 18.078], [-10.042, 8.483, 18.082], [-0.252, 2.672, 18.131], [-2.481, 4.912, 18.128], [-4.691, 7.146, 18.079], [-8.245, 8.053, 18.653], [1.557, 2.246, 18.676], [-0.686, 4.47, 18.713], [-2.9, 6.714, 18.68], [-5.125, 8.944, 18.648], [-7.354, 11.172, 18.662], [-1.573, 1.349, 18.697], [-3.802, 3.587, 18.709], [-6.016, 5.824, 18.657], [-6.91, 9.388, 19.976], [2.892, 3.595, 20.005], [0.656, 5.814, 20.039], [-5.564, 4.029, 20.004], [-7.791, 6.268, 19.978], [-10.032, 8.496, 19.984], [-0.232, 2.701, 20.028], [-2.458, 4.917, 20.028], [-4.668, 7.158, 19.983], [-5.11, 8.959, 20.543], [-7.344, 11.184, 20.56], [-1.555, 1.381, 20.595], [-3.781, 3.597, 20.612], [-5.988, 5.836, 20.551], [-8.235, 8.063, 20.548], [1.571, 2.27, 20.571], [-0.669, 4.494, 20.614], [-2.877, 6.721, 20.579], [-6.431, 7.632, 21.103], [-8.666, 9.857, 21.128], [1.137, 4.064, 21.151], [-1.09, 6.29, 21.2], [-3.308, 8.526, 21.1], [-9.557, 6.738, 21.129], [0.249, 0.943, 21.136], [-1.985, 3.169, 21.202], [-4.2, 5.402, 21.162], [-5.106, 8.972, 22.432], [-7.337, 11.19, 22.452], [-1.537, 1.411, 22.487], [-3.759, 3.606, 22.51], [-5.96, 5.85, 22.444], [-8.244, 8.067, 22.442], [1.584, 2.293, 22.463], [-0.66, 4.521, 22.51], [-2.846, 6.734, 22.473]]}, "structure_relaxed_in_r2scan": {"lattice_angstrom": [[4.012, 4.012, 0.0], [-12.035, 8.024, 0.0], [2.534, -4.209, 38.548]], "species": ["Ti", "Ti", "Ti", "Ti", "Ti", "Ti", "Ti", "Ti", "Ti", "H", "H", "H", "H", "H", "H", "H", "H", "H", "H", "H", "H", "H", "H", "H", "H", "H", "H", "Ti", "Ti", "Ti", "Ti", "Ti", "Ti", "Ti", "Ti", "Ti", "H", "H", "H", "H", "P", "P", "P", "P", "P", "In", "In", "In", "In", "In", "P", "P", "P", "P", "P", "Al", "Al", "Al", "Al", "Al", "P", "P", "P", "P", "P", "In", "In", "In", "In", "In", "P", "P", "P", "P", "P", "Al", "Al", "Al", "Al", "Al", "P", "P", "P", "P", "P", "In", "In", "In", "In", "In", "P", "P", "P", "P", "P", "Al", "Al", "Al", "Al", "Al", "P", "P", "P", "P", "P", "In", "In", "In", "In", "In", "P", "P", "P", "P", "P", "Al", "Al", "Al", "Al", "Al", "P", "P", "P", "P", "P", "H", "H", "H", "H", "H", "Ti", "Ti", "Ti", "Ti", "Ti", "Ti", "Ti", "Ti", "Ti", "H", "H", "H", "H", "H", "H", "H", "H", "H", "H", "H", "H", "H", "H", "H", "H", "H", "H", "Ti", "Ti", "Ti", "Ti", "Ti", "Ti", "Ti", "Ti", "Ti", "H", "H", "H", "H", "H", "H", "H", "H", "H", "H", "H", "H", "H", "H", "H", "H", "H", "H", "Ti", "Ti", "Ti", "Ti", "Ti", "Ti", "Ti", "Ti", "Ti", "H", "H", "H", "H", "H", "H", "H", "H", "H", "H", "H", "H", "H", "H", "H", "H", "H", "H", "Ti", "Ti", "Ti", "Ti", "Ti", "Ti", "Ti", "Ti", "Ti", "H", "H", "H", "H", "H", "H", "H", "H", "H", "H", "H", "H", "H", "H", "H", "H", "H", "H"], "cartesian_positions_angstrom": [[-9.801, 8.787, -15.611], [3.102, 3.874, -15.634], [-5.364, 4.326, -15.547], [-2.228, 5.215, -15.557], [-3.134, 2.085, -15.602], [-0.019, 2.984, -15.599], [-6.652, 9.646, -15.543], [-4.46, 7.436, -15.462], [-7.581, 6.538, -15.478], [-11.123, 7.45, -15.084], [-3.548, 3.882, -15.04], [-2.655, 7.001, -14.933], [1.778, 2.551, -15.017], [-8.003, 8.349, -14.95], [-1.344, 1.662, -15.023], [-5.79, 6.115, -14.897], [-0.429, 4.775, -14.942], [-4.871, 9.242, -14.836], [-9.802, 8.801, -13.721], [3.062, 3.93, -13.746], [-5.36, 4.366, -13.668], [-2.174, 5.21, -13.648], [-3.096, 2.151, -13.701], [0.022, 3.059, -13.673], [-6.627, 9.749, -13.619], [-4.375, 7.523, -13.555], [-7.524, 6.63, -13.565], [-11.194, 7.532, -13.25], [-3.57, 3.961, -13.2], [-2.527, 6.986, -13.022], [1.824, 2.58, -13.108], [-7.976, 8.454, -13.055], [-1.309, 1.726, -13.148], [-5.705, 6.166, -13.012], [-0.384, 4.829, -13.003], [-4.812, 9.331, -12.896], [0.436, 1.264, -12.493], [-0.744, 6.674, -12.449], [-8.427, 10.257, -12.466], [-3.945, 5.695, -12.376], [-6.931, 4.671, -11.443], [-1.888, 3.595, -11.496], [-9.566, 7.496, -11.491], [1.476, 4.335, -11.496], [-6.27, 8.032, -11.39], [-2.01, 6.069, -10.252], [-9.996, 9.958, -10.178], [-5.912, 9.882, -9.624], [-6.0, 6.15, -9.64], [-1.983, 1.914, -9.596], [-3.87, 6.01, -8.354], [-8.091, 10.042, -8.36], [-0.145, 6.036, -8.353], [0.155, 1.977, -8.324], [-7.973, 6.033, -8.08], [-0.007, 4.019, -7.039], [-4.003, 4.004, -7.031], [-8.019, 12.033, -7.012], [-3.955, 7.967, -6.945], [-8.048, 8.098, -6.94], [-10.053, 8.027, -5.676], [-1.96, 8.021, -5.676], [-6.002, 8.027, -5.697], [2.001, 4.021, -5.721], [-2.003, 4.0, -5.717], [-6.018, 10.03, -4.14], [-2.006, 6.018, -4.14], [-6.018, 6.018, -4.14], [2.006, 2.006, -4.14], [-2.006, 2.006, -4.14], [-8.024, 6.018, -2.588], [0.0, 6.018, -2.588], [-4.012, 6.018, -2.588], [-8.024, 10.03, -2.588], [0.0, 2.006, -2.588], [-8.024, 8.024, -1.294], [-4.012, 4.012, -1.294], [-4.012, 8.024, -1.294], [0.0, 0.0, -1.294], [0.0, 4.012, -1.294], [-10.03, 8.024, 0.0], [-2.006, 8.024, 0.0], [-6.018, 8.024, 0.0], [2.006, 4.012, 0.0], [-2.006, 4.012, 0.0], [-6.018, 10.03, 1.552], [-2.006, 6.018, 1.552], [-6.018, 6.018, 1.552], [2.006, 2.006, 1.552], [-2.006, 2.006, 1.552], [-8.024, 6.018, 3.104], [0.0, 6.018, 3.104], [-4.012, 6.018, 3.104], [-8.024, 10.03, 3.104], [0.0, 2.006, 3.104], [-8.024, 8.024, 4.398], [-4.012, 4.012, 4.398], [-4.012, 8.024, 4.398], [0.0, 0.0, 4.398], [0.0, 4.012, 4.398], [-10.038, 8.052, 5.704], [-2.002, 7.985, 5.715], [-6.026, 7.98, 5.656], [2.005, 4.04, 5.71], [-2.001, 3.986, 5.712], [-6.021, 9.989, 7.159], [-6.073, 6.001, 7.243], [-1.995, 2.009, 7.326], [1.934, 2.051, 7.276], [-1.951, 5.969, 7.296], [-8.008, 10.01, 8.704], [-4.043, 6.005, 8.731], [-8.105, 5.956, 8.792], [0.042, 5.923, 8.933], [-0.014, 2.095, 8.938], [-4.076, 4.015, 10.026], [-11.87, 7.984, 9.981], [-8.106, 8.017, 9.99], [-4.022, 7.954, 10.112], [0.097, 4.016, 10.506], [-6.141, 7.599, 11.193], [-5.999, 3.992, 11.427], [-10.049, 8.321, 11.432], [-2.388, 4.635, 11.518], [2.452, 3.72, 11.506], [-7.965, 6.154, 12.478], [-0.404, 2.577, 12.486], [0.494, 5.717, 12.504], [-7.004, 9.438, 12.583], [-4.671, 7.085, 12.793], [-6.12, 5.862, 13.03], [-8.266, 7.986, 13.063], [-3.96, 3.514, 13.126], [1.429, 2.156, 13.085], [-2.96, 6.537, 13.177], [-7.522, 11.144, 13.114], [-5.23, 8.895, 13.176], [-0.76, 4.297, 13.22], [-1.759, 1.365, 13.282], [-8.806, 9.781, 13.663], [-4.347, 5.289, 13.701], [-3.38, 8.451, 13.712], [-9.678, 6.716, 13.702], [0.08, 0.879, 13.715], [-1.194, 6.156, 13.746], [1.036, 3.952, 13.78], [-2.168, 3.13, 13.814], [-6.532, 7.606, 13.778], [-8.303, 8.014, 14.98], [-6.062, 5.787, 14.987], [-3.878, 3.532, 15.035], [1.494, 2.192, 15.002], [-7.428, 11.128, 15.0], [-2.956, 6.64, 15.055], [-5.172, 8.892, 15.047], [-0.741, 4.414, 15.114], [-1.641, 1.298, 15.127], [-8.745, 9.796, 15.602], [-9.635, 6.685, 15.604], [-4.288, 5.32, 15.643], [-3.367, 8.455, 15.614], [-1.164, 6.215, 15.671], [0.17, 0.874, 15.64], [-6.511, 7.563, 15.625], [-2.085, 3.103, 15.701], [1.053, 3.975, 15.686], [-10.063, 8.472, 16.172], [-0.276, 2.658, 16.238], [-2.501, 4.9, 16.244], [-4.706, 7.13, 16.182], [-6.948, 9.368, 16.165], [2.863, 3.552, 16.205], [0.622, 5.776, 16.254], [-5.605, 4.003, 16.206], [-7.837, 6.239, 16.162], [-8.706, 9.819, 17.487], [1.091, 4.02, 17.556], [-1.134, 6.238, 17.548], [-3.349, 8.473, 17.499], [-9.597, 6.696, 17.485], [0.203, 0.901, 17.516], [-2.027, 3.123, 17.571], [-4.243, 5.348, 17.524], [-6.47, 7.588, 17.496], [-6.909, 9.385, 18.055], [2.899, 3.585, 18.088], [0.659, 5.811, 18.143], [-5.57, 4.026, 18.097], [-7.796, 6.261, 18.053], [-10.03, 8.493, 18.059], [-0.225, 2.689, 18.123], [-2.456, 4.919, 18.136], [-4.674, 7.146, 18.072], [-8.234, 8.055, 18.618], [1.572, 2.254, 18.656], [-0.665, 4.482, 18.709], [-2.889, 6.717, 18.668], [-5.115, 8.946, 18.613], [-7.341, 11.174, 18.631], [-1.555, 1.358, 18.684], [-3.784, 3.593, 18.702], [-6.008, 5.824, 18.632], [-6.887, 9.41, 19.932], [2.911, 3.616, 19.969], [0.683, 5.832, 20.02], [-5.539, 4.045, 19.98], [-7.77, 6.286, 19.933], [-10.012, 8.517, 19.942], [-0.21, 2.72, 20.001], [-2.432, 4.935, 20.013], [-4.646, 7.171, 19.95], [-5.09, 8.973, 20.485], [-7.324, 11.204, 20.507], [-1.533, 1.395, 20.564], [-3.757, 3.611, 20.59], [-5.977, 5.846, 20.506], [-8.216, 8.082, 20.493], [1.591, 2.282, 20.536], [-0.646, 4.505, 20.596], [-2.855, 6.734, 20.547], [-6.417, 7.646, 21.049], [-8.645, 9.876, 21.074], [1.156, 4.076, 21.126], [-1.069, 6.306, 21.172], [-3.297, 8.536, 21.071], [-9.541, 6.755, 21.07], [0.264, 0.957, 21.112], [-1.966, 3.183, 21.183], [-4.186, 5.416, 21.126], [-5.061, 9.015, 22.37], [-7.297, 11.244, 22.394], [-1.498, 1.441, 22.449], [-3.708, 3.642, 22.478], [-5.928, 5.886, 22.393], [-8.196, 8.118, 22.38], [1.615, 2.332, 22.419], [-0.616, 4.554, 22.485], [-2.811, 6.772, 22.435]]}}, {"contact_face": "(110)", "contact_strains_percent": [1.4, -6.4], "area_angstrom2": 80.5, "formula": "H90Al20In20P49Ti54", "electron_barrier_eV": 0.85, "hole_barrier_eV": 1.39, "interface_energy_J_per_m2": 0.57, "k_mesh": [4, 4, 1], "largest_force_eV_per_angstrom": 0.07, "relaxation_settled": true, "thickest_mixed_layer_angstrom": 0.0, "contact_atoms": 144, "contact_atoms_over_3.6_angstrom_from_the_semiconductors": 88, "structure_from_the_learned_potential": {"lattice_angstrom": [[4.012, 8.024, 0.0], [-8.024, 4.012, 0.0], [-0.125, 1.691, 38.194]], "species": ["Ti", "Ti", "Ti", "Ti", "Ti", "Ti", "Ti", "Ti", "Ti", "H", "H", "H", "H", "H", "H", "H", "H", "H", "H", "H", "H", "H", "H", "H", "H", "H", "Ti", "Ti", "Ti", "Ti", "Ti", "Ti", "Ti", "Ti", "Ti", "H", "P", "P", "P", "P", "P", "P", "P", "In", "In", "In", "In", "In", "P", "P", "P", "P", "P", "Al", "Al", "Al", "Al", "Al", "P", "P", "P", "P", "P", "In", "In", "In", "In", "In", "P", "P", "P", "P", "P", "Al", "Al", "Al", "Al", "Al", "P", "P", "P", "P", "P", "In", "In", "In", "In", "In", "P", "P", "P", "P", "P", "Al", "Al", "Al", "Al", "Al", "P", "P", "P", "P", "P", "In", "In", "In", "In", "In", "P", "P", "P", "P", "P", "Al", "Al", "Al", "Al", "Al", "P", "P", "P", "P", "P", "P", "P", "Ti", "Ti", "Ti", "Ti", "Ti", "Ti", "Ti", "Ti", "Ti", "H", "H", "H", "H", "H", "H", "H", "H", "H", "H", "H", "H", "H", "H", "H", "H", "H", "H", "Ti", "Ti", "Ti", "Ti", "Ti", "Ti", "Ti", "Ti", "Ti", "H", "H", "H", "H", "H", "H", "H", "H", "H", "H", "H", "H", "H", "H", "H", "H", "H", "H", "Ti", "Ti", "Ti", "Ti", "Ti", "Ti", "Ti", "Ti", "Ti", "H", "H", "H", "H", "H", "H", "H", "H", "H", "H", "H", "H", "H", "H", "H", "H", "H", "H", "Ti", "Ti", "Ti", "Ti", "Ti", "Ti", "Ti", "Ti", "Ti", "H", "H", "H", "H", "H", "H", "H", "H", "H", "H", "H", "H", "H", "H", "H", "H", "H", "H"], "cartesian_positions_angstrom": [[-0.806, 9.711, -15.644], [-3.464, 4.362, -15.623], [-6.132, 5.675, -15.602], [-0.789, 3.009, -15.601], [-2.124, 7.048, -15.572], [1.906, 8.365, -15.563], [-3.479, 11.035, -15.555], [-4.784, 8.385, -15.521], [0.557, 5.719, -15.514], [0.556, 9.106, -14.464], [-4.077, 2.981, -14.472], [-2.826, 5.708, -14.444], [-1.506, 8.418, -14.416], [-0.115, 4.368, -14.427], [0.526, 2.285, -14.416], [-2.152, 10.288, -14.414], [-5.411, 6.996, -14.401], [-2.157, 3.654, -14.442], [-4.777, 5.033, -14.408], [-1.472, 1.692, -14.381], [-6.826, 4.359, -14.386], [-3.442, 7.756, -14.32], [1.914, 5.071, -14.323], [-4.119, 9.698, -14.298], [1.256, 7.007, -14.331], [3.215, 7.688, -14.337], [-0.116, 7.781, -13.313], [1.223, 3.649, -13.27], [-5.417, 3.596, -13.29], [-1.475, 5.047, -13.315], [-2.811, 2.345, -13.162], [-4.061, 6.39, -13.126], [-0.198, 1.02, -13.086], [-2.799, 9.051, -12.965], [2.592, 6.346, -13.032], [-0.784, 9.732, -12.751], [-6.091, 5.588, -12.094], [-0.753, 3.222, -11.928], [-3.475, 4.285, -11.902], [-1.902, 7.048, -11.901], [-3.337, 11.117, -11.853], [1.676, 8.261, -11.7], [-5.155, 8.35, -11.584], [-2.141, 9.658, -9.994], [2.067, 6.192, -9.894], [-1.947, 2.119, -9.838], [-2.083, 5.559, -9.837], [-5.94, 6.362, -9.732], [-0.061, 10.043, -8.422], [0.006, 5.981, -8.384], [-4.001, 10.051, -8.251], [0.035, 2.02, -8.249], [-3.975, 6.047, -8.201], [-0.001, 8.03, -7.08], [-4.049, 3.984, -7.009], [0.01, 4.037, -6.98], [-7.997, 4.02, -6.964], [-3.999, 8.065, -6.938], [-6.009, 4.006, -5.677], [2.004, 4.011, -5.681], [1.991, 8.026, -5.733], [-2.021, 4.009, -5.722], [-1.965, 8.031, -5.707], [-2.006, 10.03, -4.14], [-6.018, 6.018, -4.14], [2.006, 6.018, -4.14], [-2.006, 2.006, -4.14], [-2.006, 6.018, -4.14], [0.0, 10.03, -2.588], [-4.012, 6.018, -2.588], [-4.012, 10.03, -2.588], [0.0, 2.006, -2.588], [0.0, 6.018, -2.588], [-4.012, 4.012, -1.294], [-4.012, 8.024, -1.294], [0.0, 0.0, -1.294], [0.0, 4.012, -1.294], [0.0, 8.024, -1.294], [-6.018, 4.012, 0.0], [2.006, 4.012, 0.0], [2.006, 8.024, 0.0], [-2.006, 4.012, 0.0], [-2.006, 8.024, 0.0], [-2.006, 10.03, 1.552], [-6.018, 6.018, 1.552], [2.006, 6.018, 1.552], [-2.006, 2.006, 1.552], [-2.006, 6.018, 1.552], [0.0, 10.03, 3.104], [-4.012, 6.018, 3.104], [-4.012, 10.03, 3.104], [0.0, 2.006, 3.104], [0.0, 6.018, 3.104], [-4.012, 4.012, 4.398], [-4.012, 8.024, 4.398], [0.0, 0.0, 4.398], [0.0, 4.012, 4.398], [0.0, 8.024, 4.398], [-6.019, 4.048, 5.716], [2.0, 3.978, 5.665], [2.005, 8.046, 5.754], [-1.997, 3.937, 5.703], [-2.003, 8.043, 5.668], [-1.975, 6.0, 7.138], [2.012, 5.957, 7.202], [-1.958, 10.043, 7.218], [-6.085, 6.064, 7.293], [-2.019, 2.009, 7.388], [-3.992, 9.96, 8.733], [-0.01, 5.984, 8.736], [-3.969, 6.009, 8.688], [-4.085, 2.032, 8.935], [0.011, 2.013, 8.995], [-3.476, 7.947, 9.942], [-3.989, 11.877, 10.146], [0.214, 7.952, 10.103], [-4.283, 4.172, 10.15], [-0.345, 4.108, 10.226], [-1.618, 7.326, 11.48], [2.199, 8.236, 11.601], [-2.509, 3.856, 11.63], [-2.672, 10.747, 11.808], [0.999, 5.136, 11.863], [-5.686, 5.375, 11.787], [-4.356, 8.041, 12.044], [-3.485, 6.021, 13.042], [0.353, 7.33, 13.04], [3.037, 6.118, 13.048], [-7.608, 4.639, 13.144], [-4.818, 3.458, 13.174], [-0.904, 4.717, 13.237], [-2.32, 8.835, 13.262], [-2.222, 2.003, 13.223], [-6.275, 7.283, 13.285], [-0.914, 8.069, 14.309], [1.039, 8.663, 14.309], [1.712, 6.696, 14.311], [-4.282, 11.373, 14.348], [-0.894, 1.327, 14.359], [-2.95, 7.375, 14.359], [-6.237, 4.035, 14.375], [-1.55, 10.162, 14.378], [-2.245, 5.42, 14.361], [-3.552, 2.704, 14.364], [-0.256, 6.084, 14.37], [-3.705, 9.443, 14.398], [-4.201, 4.773, 14.361], [-5.606, 8.736, 14.366], [-1.549, 3.343, 14.392], [-4.847, 6.679, 14.381], [-6.96, 5.936, 14.402], [0.4, 3.996, 14.427], [-0.253, 9.395, 15.521], [2.398, 8.021, 15.53], [-1.594, 6.756, 15.534], [-2.942, 10.747, 15.576], [-2.896, 4.06, 15.56], [-0.236, 2.656, 15.576], [1.078, 5.376, 15.568], [-5.567, 5.366, 15.578], [-4.277, 8.059, 15.591], [-0.266, 6.058, 16.727], [-5.613, 8.724, 16.751], [-2.923, 7.397, 16.739], [-1.571, 3.362, 16.733], [-6.918, 6.023, 16.751], [-4.228, 4.712, 16.749], [1.076, 8.715, 16.71], [-4.288, 11.392, 16.739], [-1.581, 10.068, 16.724], [1.744, 6.71, 16.738], [-3.607, 9.404, 16.749], [-0.92, 8.074, 16.725], [0.422, 4.02, 16.738], [-4.92, 6.708, 16.755], [-2.239, 5.404, 16.733], [-0.927, 1.322, 16.729], [-6.26, 4.039, 16.749], [-3.586, 2.702, 16.717], [-6.266, 7.378, 17.922], [-3.574, 6.059, 17.919], [-0.91, 4.714, 17.904], [-7.611, 4.696, 17.915], [-4.917, 3.374, 17.909], [-2.254, 2.022, 17.897], [-4.949, 10.066, 17.922], [-2.256, 8.738, 17.909], [0.41, 7.392, 17.904], [0.423, 4.043, 19.094], [-4.918, 6.721, 19.09], [-2.235, 5.389, 19.09], [-0.924, 1.353, 19.088], [-6.264, 4.032, 19.082], [-3.582, 2.697, 19.082], [1.744, 6.723, 19.097], [-3.598, 9.398, 19.084], [-0.917, 8.064, 19.087], [-5.604, 8.72, 19.096], [-2.913, 7.398, 19.096], [-0.24, 6.048, 19.091], [-6.94, 6.036, 19.083], [-4.25, 4.713, 19.082], [-1.576, 3.361, 19.072], [-4.273, 11.394, 19.096], [-1.583, 10.066, 19.094], [1.094, 8.715, 19.091], [-5.6, 5.38, 20.251], [-2.906, 4.042, 20.247], [-0.249, 2.695, 20.261], [-2.937, 10.733, 20.264], [-0.239, 9.39, 20.273], [2.425, 8.05, 20.286], [-4.258, 8.07, 20.266], [-1.569, 6.732, 20.275], [1.094, 5.386, 20.279], [-6.942, 6.026, 21.435], [-4.249, 4.711, 21.396], [-1.585, 3.362, 21.426], [-4.263, 11.389, 21.461], [-1.595, 10.051, 21.421], [1.093, 8.723, 21.463], [-5.583, 8.741, 21.459], [-2.911, 7.404, 21.431], [-0.233, 6.07, 21.462], [-4.926, 6.719, 21.411], [-2.242, 5.379, 21.421], [0.429, 4.031, 21.43], [-6.294, 4.053, 21.423], [-3.566, 2.702, 21.431], [-0.909, 1.362, 21.446], [-3.595, 9.399, 21.459], [-0.902, 8.058, 21.474], [1.76, 6.716, 21.481]]}, "structure_relaxed_in_r2scan": {"lattice_angstrom": [[4.012, 8.024, 0.0], [-8.024, 4.012, 0.0], [-0.142, 1.629, 38.146]], "species": ["Ti", "Ti", "Ti", "Ti", "Ti", "Ti", "Ti", "Ti", "Ti", "H", "H", "H", "H", "H", "H", "H", "H", "H", "H", "H", "H", "H", "H", "H", "H", "H", "Ti", "Ti", "Ti", "Ti", "Ti", "Ti", "Ti", "Ti", "Ti", "H", "P", "P", "P", "P", "P", "P", "P", "In", "In", "In", "In", "In", "P", "P", "P", "P", "P", "Al", "Al", "Al", "Al", "Al", "P", "P", "P", "P", "P", "In", "In", "In", "In", "In", "P", "P", "P", "P", "P", "Al", "Al", "Al", "Al", "Al", "P", "P", "P", "P", "P", "In", "In", "In", "In", "In", "P", "P", "P", "P", "P", "Al", "Al", "Al", "Al", "Al", "P", "P", "P", "P", "P", "In", "In", "In", "In", "In", "P", "P", "P", "P", "P", "Al", "Al", "Al", "Al", "Al", "P", "P", "P", "P", "P", "P", "P", "Ti", "Ti", "Ti", "Ti", "Ti", "Ti", "Ti", "Ti", "Ti", "H", "H", "H", "H", "H", "H", "H", "H", "H", "H", "H", "H", "H", "H", "H", "H", "H", "H", "Ti", "Ti", "Ti", "Ti", "Ti", "Ti", "Ti", "Ti", "Ti", "H", "H", "H", "H", "H", "H", "H", "H", "H", "H", "H", "H", "H", "H", "H", "H", "H", "H", "Ti", "Ti", "Ti", "Ti", "Ti", "Ti", "Ti", "Ti", "Ti", "H", "H", "H", "H", "H", "H", "H", "H", "H", "H", "H", "H", "H", "H", "H", "H", "H", "H", "Ti", "Ti", "Ti", "Ti", "Ti", "Ti", "Ti", "Ti", "Ti", "H", "H", "H", "H", "H", "H", "H", "H", "H", "H", "H", "H", "H", "H", "H", "H", "H", "H"], "cartesian_positions_angstrom": [[-0.774, 9.776, -15.558], [-3.43, 4.419, -15.539], [-6.106, 5.737, -15.539], [-0.753, 3.079, -15.54], [-2.088, 7.097, -15.536], [1.938, 8.417, -15.537], [-3.445, 11.096, -15.513], [-4.769, 8.431, -15.511], [0.567, 5.778, -15.473], [0.612, 9.134, -14.401], [-4.055, 3.064, -14.387], [-2.745, 5.766, -14.365], [-1.472, 8.442, -14.374], [-0.121, 4.457, -14.362], [0.564, 2.378, -14.364], [-2.122, 10.396, -14.342], [-5.404, 7.076, -14.356], [-2.096, 3.743, -14.357], [-4.748, 5.093, -14.36], [-1.427, 1.734, -14.339], [-6.793, 4.41, -14.338], [-3.436, 7.783, -14.31], [1.94, 5.126, -14.316], [-4.105, 9.76, -14.275], [1.283, 7.074, -14.315], [3.254, 7.742, -14.287], [-0.088, 7.807, -13.288], [1.24, 3.756, -13.231], [-5.387, 3.7, -13.196], [-1.435, 5.126, -13.197], [-2.748, 2.406, -13.122], [-4.034, 6.419, -13.111], [-0.135, 1.079, -13.081], [-2.817, 9.107, -12.98], [2.632, 6.404, -13.001], [-0.709, 9.759, -12.792], [-6.084, 5.723, -12.068], [-0.705, 3.255, -11.862], [-3.44, 4.295, -11.8], [-1.901, 7.161, -11.851], [-3.277, 11.146, -11.765], [1.72, 8.322, -11.734], [-5.015, 8.401, -11.659], [-2.17, 9.612, -9.95], [2.104, 6.192, -9.96], [-1.985, 2.127, -9.865], [-2.088, 5.619, -9.83], [-5.974, 6.212, -9.653], [-0.084, 10.023, -8.426], [0.039, 5.965, -8.416], [-4.035, 10.021, -8.222], [-0.02, 1.994, -8.227], [-3.979, 6.032, -8.174], [-0.007, 8.007, -7.091], [-4.059, 3.959, -7.001], [0.004, 4.028, -6.992], [-8.018, 3.992, -6.955], [-4.019, 8.053, -6.92], [-6.024, 4.004, -5.671], [1.986, 4.007, -5.668], [1.973, 8.022, -5.718], [-2.025, 4.009, -5.716], [-1.973, 8.023, -5.704], [-2.006, 10.03, -4.14], [-6.018, 6.018, -4.14], [2.006, 6.018, -4.14], [-2.006, 2.006, -4.14], [-2.006, 6.018, -4.14], [0.0, 10.03, -2.588], [-4.012, 6.018, -2.588], [-4.012, 10.03, -2.588], [0.0, 2.006, -2.588], [0.0, 6.018, -2.588], [-4.012, 4.012, -1.294], [-4.012, 8.024, -1.294], [0.0, 0.0, -1.294], [0.0, 4.012, -1.294], [0.0, 8.024, -1.294], [-6.018, 4.012, 0.0], [2.006, 4.012, 0.0], [2.006, 8.024, 0.0], [-2.006, 4.012, 0.0], [-2.006, 8.024, 0.0], [-2.006, 10.03, 1.552], [-6.018, 6.018, 1.552], [2.006, 6.018, 1.552], [-2.006, 2.006, 1.552], [-2.006, 6.018, 1.552], [0.0, 10.03, 3.104], [-4.012, 6.018, 3.104], [-4.012, 10.03, 3.104], [0.0, 2.006, 3.104], [0.0, 6.018, 3.104], [-4.012, 4.012, 4.398], [-4.012, 8.024, 4.398], [0.0, 0.0, 4.398], [0.0, 4.012, 4.398], [0.0, 8.024, 4.398], [-6.021, 4.05, 5.716], [1.998, 3.99, 5.662], [1.999, 8.046, 5.741], [-2.0, 3.956, 5.698], [-2.007, 8.055, 5.663], [-1.986, 6.019, 7.14], [1.993, 5.964, 7.21], [-1.972, 10.045, 7.229], [-6.092, 6.072, 7.288], [-2.033, 2.013, 7.37], [-4.01, 10.009, 8.74], [-0.028, 5.999, 8.741], [-3.984, 6.002, 8.689], [-4.086, 2.03, 8.936], [-0.012, 2.031, 8.976], [-3.519, 7.968, 9.905], [-3.934, 11.936, 10.163], [0.22, 7.959, 10.134], [-4.312, 4.151, 10.153], [-0.372, 4.1, 10.217], [-1.656, 7.363, 11.457], [2.223, 8.217, 11.623], [-2.527, 3.85, 11.642], [-2.645, 10.749, 11.793], [0.97, 5.125, 11.838], [-5.698, 5.349, 11.769], [-4.292, 8.056, 12.051], [-3.452, 6.022, 13.056], [0.347, 7.346, 13.064], [3.034, 6.097, 13.057], [-7.594, 4.643, 13.155], [-4.813, 3.449, 13.183], [-0.888, 4.66, 13.239], [-2.255, 8.861, 13.258], [-2.2, 1.992, 13.254], [-6.252, 7.277, 13.239], [-0.897, 8.071, 14.329], [1.074, 8.656, 14.327], [1.719, 6.705, 14.305], [-4.278, 11.368, 14.342], [-0.88, 1.309, 14.367], [-2.902, 7.389, 14.35], [-6.222, 4.042, 14.362], [-1.527, 10.161, 14.39], [-2.216, 5.401, 14.36], [-3.532, 2.715, 14.37], [-0.242, 6.053, 14.349], [-3.658, 9.447, 14.375], [-4.164, 4.758, 14.353], [-5.593, 8.732, 14.357], [-1.552, 3.333, 14.41], [-4.837, 6.676, 14.361], [-6.918, 5.95, 14.378], [0.451, 4.001, 14.408], [-0.229, 9.395, 15.527], [2.418, 8.022, 15.549], [-1.57, 6.745, 15.538], [-2.918, 10.739, 15.565], [-2.879, 4.047, 15.581], [-0.203, 2.662, 15.551], [1.108, 5.375, 15.569], [-5.544, 5.375, 15.557], [-4.251, 8.061, 15.568], [-0.238, 6.052, 16.728], [-5.584, 8.719, 16.746], [-2.905, 7.394, 16.733], [-1.544, 3.355, 16.735], [-6.899, 6.026, 16.743], [-4.224, 4.71, 16.74], [1.096, 8.72, 16.723], [-4.257, 11.394, 16.733], [-1.563, 10.067, 16.728], [1.761, 6.707, 16.736], [-3.585, 9.399, 16.742], [-0.9, 8.068, 16.725], [0.439, 4.024, 16.736], [-4.898, 6.716, 16.741], [-2.222, 5.397, 16.729], [-0.903, 1.34, 16.726], [-6.24, 4.043, 16.736], [-3.568, 2.698, 16.728], [-6.244, 7.374, 17.916], [-3.56, 6.052, 17.913], [-0.894, 4.708, 17.911], [-7.588, 4.7, 17.914], [-4.904, 3.372, 17.914], [-2.234, 2.024, 17.91], [-4.924, 10.062, 17.92], [-2.24, 8.735, 17.909], [0.426, 7.385, 17.909], [0.44, 4.038, 19.087], [-4.905, 6.713, 19.088], [-2.228, 5.382, 19.086], [-0.903, 1.358, 19.089], [-6.248, 4.036, 19.089], [-3.57, 2.7, 19.087], [1.763, 6.717, 19.09], [-3.581, 9.393, 19.086], [-0.902, 8.06, 19.086], [-5.586, 8.719, 19.09], [-2.902, 7.391, 19.087], [-0.232, 6.048, 19.088], [-6.919, 6.04, 19.086], [-4.237, 4.712, 19.085], [-1.565, 3.368, 19.082], [-4.252, 11.395, 19.092], [-1.569, 10.064, 19.09], [1.101, 8.718, 19.09], [-5.58, 5.376, 20.261], [-2.898, 4.041, 20.257], [-0.231, 2.698, 20.258], [-2.919, 10.727, 20.262], [-0.231, 9.392, 20.264], [2.435, 8.044, 20.27], [-4.245, 8.056, 20.26], [-1.561, 6.724, 20.263], [1.103, 5.379, 20.267], [-6.925, 6.035, 21.434], [-4.236, 4.712, 21.425], [-1.565, 3.37, 21.44], [-4.252, 11.394, 21.449], [-1.574, 10.06, 21.43], [1.102, 8.717, 21.452], [-5.582, 8.723, 21.44], [-2.904, 7.386, 21.436], [-0.228, 6.061, 21.451], [-4.91, 6.715, 21.429], [-2.233, 5.379, 21.432], [0.439, 4.035, 21.433], [-6.266, 4.043, 21.43], [-3.566, 2.709, 21.434], [-0.895, 1.357, 21.437], [-3.582, 9.392, 21.449], [-0.896, 8.053, 21.457], [1.763, 6.718, 21.463]]}}, {"contact_face": "(101)", "contact_strains_percent": [5.3, -0.7], "area_angstrom2": 96.6, "formula": "H99Al24In24P54Ti55", "electron_barrier_eV": 0.9, "hole_barrier_eV": 1.33, "interface_energy_J_per_m2": 0.52, "k_mesh": [4, 2, 1], "largest_force_eV_per_angstrom": 0.114, "relaxation_settled": true, "thickest_mixed_layer_angstrom": 0.0, "contact_atoms": 154, "contact_atoms_over_3.6_angstrom_from_the_semiconductors": 99, "structure_from_the_learned_potential": {"lattice_angstrom": [[8.024, 0.0, 0.0], [0.0, 12.035, 0.0], [2.448, 4.464, 36.246]], "species": ["Ti", "Ti", "Ti", "Ti", "Ti", "Ti", "Ti", "Ti", "Ti", "Ti", "Ti", "H", "H", "H", "H", "H", "H", "H", "H", "H", "H", "H", "H", "H", "H", "H", "H", "H", "H", "H", "H", "H", "H", "Ti", "Ti", "Ti", "Ti", "Ti", "Ti", "Ti", "Ti", "Ti", "Ti", "Ti", "H", "H", "H", "H", "H", "P", "P", "P", "P", "P", "P", "In", "In", "In", "In", "In", "In", "P", "P", "P", "P", "P", "P", "Al", "Al", "Al", "Al", "Al", "Al", "P", "P", "P", "P", "P", "P", "In", "In", "In", "In", "In", "In", "P", "P", "P", "P", "P", "P", "Al", "Al", "Al", "Al", "Al", "Al", "P", "P", "P", "P", "P", "P", "In", "In", "In", "In", "In", "In", "P", "P", "P", "P", "P", "P", "Al", "Al", "Al", "Al", "Al", "Al", "P", "P", "P", "P", "P", "P", "In", "In", "In", "In", "In", "In", "P", "P", "P", "P", "P", "P", "Al", "Al", "Al", "Al", "Al", "Al", "P", "P", "P", "P", "P", "P", "H", "H", "H", "H", "H", "H", "Ti", "Ti", "Ti", "Ti", "Ti", "Ti", "Ti", "Ti", "Ti", "Ti", "Ti", "H", "H", "H", "H", "H", "H", "H", "H", "H", "H", "H", "H", "H", "H", "H", "H", "H", "H", "H", "H", "H", "H", "Ti", "Ti", "Ti", "Ti", "Ti", "Ti", "Ti", "Ti", "Ti", "Ti", "Ti", "H", "H", "H", "H", "H", "H", "H", "H", "H", "H", "H", "H", "H", "H", "H", "H", "H", "H", "H", "H", "H", "H", "Ti", "Ti", "Ti", "Ti", "Ti", "Ti", "Ti", "Ti", "Ti", "Ti", "Ti", "H", "H", "H", "H", "H", "H", "H", "H", "H", "H", "H", "H", "H", "H", "H", "H", "H", "H", "H", "H", "H", "H"], "cartesian_positions_angstrom": [[1.597, 3.462, -15.613], [5.957, 11.115, -15.623], [2.288, 6.752, -15.609], [5.252, 7.824, -15.61], [3.051, 10.046, -15.617], [0.892, 0.177, -15.609], [0.137, 8.932, -15.602], [7.412, 5.665, -15.582], [6.66, 2.374, -15.578], [3.799, 1.288, -15.542], [4.51, 4.539, -15.531], [7.122, 0.547, -15.06], [3.465, 8.216, -15.057], [7.836, 3.839, -15.024], [2.737, 4.942, -14.996], [6.399, 9.309, -15.011], [2.034, 1.657, -14.967], [1.294, 10.39, -14.979], [4.206, 11.505, -14.956], [5.659, 6.016, -14.939], [0.54, 7.129, -14.937], [4.928, 2.742, -14.845], [1.627, 3.486, -13.739], [5.304, 7.816, -13.733], [5.946, 11.142, -13.724], [0.956, 0.124, -13.722], [2.279, 6.803, -13.704], [3.032, 10.024, -13.708], [7.384, 5.648, -13.677], [0.099, 8.891, -13.686], [6.666, 2.346, -13.667], [4.479, 4.511, -13.613], [3.786, 1.269, -13.62], [7.229, 0.516, -13.205], [3.553, 8.204, -13.196], [7.898, 3.805, -13.159], [2.677, 5.015, -13.103], [6.348, 9.346, -13.102], [1.997, 1.689, -13.064], [1.263, 10.324, -13.08], [5.631, 6.007, -13.038], [4.182, 11.49, -13.047], [0.527, 7.121, -13.013], [4.921, 2.707, -12.881], [0.94, 5.278, -12.509], [7.56, 10.758, -12.472], [4.616, 9.66, -12.463], [3.885, 6.426, -12.425], [0.257, 2.014, -12.432], [3.017, 3.342, -11.466], [6.705, 7.629, -11.468], [1.949, 8.38, -11.457], [5.649, 0.515, -11.435], [2.321, 11.855, -11.423], [6.331, 4.148, -11.381], [2.048, 5.957, -10.207], [6.001, 10.114, -10.163], [2.0, 1.822, -9.761], [5.877, 2.261, -9.678], [6.056, 6.018, -9.64], [1.962, 10.068, -9.608], [3.912, 6.043, -8.362], [4.118, 10.021, -8.339], [0.17, 6.0, -8.333], [7.864, 10.061, -8.319], [7.991, 2.013, -8.302], [3.938, 2.0, -8.13], [0.018, 8.023, -7.031], [4.027, 8.028, -7.02], [0.034, 4.039, -6.996], [7.994, 12.03, -6.99], [3.973, 4.072, -6.967], [4.039, 11.983, -6.952], [6.028, -0.002, -5.67], [6.023, 4.023, -5.727], [6.035, 8.005, -5.723], [1.996, -0.015, -5.714], [1.996, 4.02, -5.668], [2.021, 8.04, -5.721], [6.018, 10.03, -4.14], [6.018, 2.006, -4.14], [6.018, 6.018, -4.14], [2.006, 10.03, -4.14], [2.006, 2.006, -4.14], [2.006, 6.018, -4.14], [0.0, 10.03, -2.588], [0.0, 2.006, -2.588], [0.0, 6.018, -2.588], [4.012, 10.03, -2.588], [4.012, 2.006, -2.588], [4.012, 6.018, -2.588], [0.0, 0.0, -1.294], [0.0, 4.012, -1.294], [0.0, 8.024, -1.294], [4.012, 12.035, -1.294], [4.012, 4.012, -1.294], [4.012, 8.024, -1.294], [6.018, 0.0, 0.0], [6.018, 4.012, 0.0], [6.018, 8.024, 0.0], [2.006, 0.0, 0.0], [2.006, 4.012, 0.0], [2.006, 8.024, 0.0], [6.018, 10.03, 1.552], [6.018, 2.006, 1.552], [6.018, 6.018, 1.552], [2.006, 10.03, 1.552], [2.006, 2.006, 1.552], [2.006, 6.018, 1.552], [0.0, 10.03, 3.104], [0.0, 2.006, 3.104], [0.0, 6.018, 3.104], [4.012, 10.03, 3.104], [4.012, 2.006, 3.104], [4.012, 6.018, 3.104], [0.0, 0.0, 4.398], [0.0, 4.012, 4.398], [0.0, 8.024, 4.398], [4.012, 12.035, 4.398], [4.012, 4.012, 4.398], [4.012, 8.024, 4.398], [6.027, -0.02, 5.674], [6.026, 4.017, 5.689], [6.028, 7.982, 5.716], [1.996, -0.02, 5.717], [1.998, 4.026, 5.676], [1.998, 8.058, 5.717], [5.998, 1.992, 7.197], [1.936, 2.024, 7.216], [6.017, 10.016, 7.223], [2.004, 6.029, 7.225], [6.101, 5.98, 7.299], [1.994, 10.039, 7.332], [3.974, 1.962, 8.694], [4.02, 5.994, 8.744], [7.965, 2.042, 8.792], [4.063, 10.026, 8.84], [7.959, 10.021, 8.853], [0.087, 5.959, 8.901], [3.999, 3.96, 9.955], [4.158, 7.965, 10.053], [7.85, 0.051, 10.066], [3.886, 0.028, 10.084], [0.1, 8.008, 10.162], [8.01, 3.948, 10.246], [2.185, 8.176, 11.325], [1.834, 11.9, 11.361], [5.807, 0.526, 11.398], [2.221, 3.366, 11.387], [5.827, 4.108, 11.414], [6.141, 7.666, 11.454], [0.434, 9.728, 12.112], [0.354, 5.329, 12.502], [7.704, 2.126, 12.524], [3.91, 9.741, 12.55], [3.246, 6.265, 12.573], [6.78, 10.668, 12.71], [2.029, 10.026, 12.992], [2.893, 1.376, 12.998], [7.924, 0.242, 13.034], [4.248, 7.876, 13.069], [3.776, 4.537, 13.06], [6.63, 5.76, 13.099], [5.958, 2.343, 13.134], [1.538, 6.709, 13.215], [7.281, 8.994, 13.271], [5.085, 11.085, 13.262], [0.751, 3.557, 13.252], [4.133, 2.718, 13.645], [3.271, 11.578, 13.691], [4.851, 6.068, 13.708], [1.178, 1.668, 13.724], [7.779, 7.174, 13.766], [6.995, 3.91, 13.772], [5.476, 9.283, 13.821], [2.001, 4.935, 13.797], [2.545, 8.25, 13.829], [0.389, 10.488, 13.846], [6.235, 0.54, 13.863], [2.884, 1.32, 14.942], [2.135, 10.082, 14.987], [3.67, 4.575, 14.983], [7.996, 0.222, 15.005], [4.328, 7.876, 15.015], [6.558, 5.698, 15.02], [5.837, 2.402, 15.049], [1.449, 6.78, 15.107], [5.061, 11.158, 15.13], [7.244, 8.964, 15.15], [0.733, 3.506, 15.12], [4.057, 2.77, 15.598], [3.277, 11.561, 15.62], [4.786, 6.061, 15.623], [1.138, 1.678, 15.629], [2.577, 8.272, 15.677], [7.696, 7.156, 15.695], [6.976, 3.886, 15.672], [0.396, 10.454, 15.696], [1.917, 4.961, 15.684], [5.46, 9.331, 15.718], [6.252, 0.587, 15.7], [1.533, 11.921, 16.249], [6.639, 10.799, 16.301], [3.696, 9.754, 16.264], [2.306, 3.131, 16.241], [7.4, 2.065, 16.26], [4.457, 0.97, 16.236], [3.032, 6.454, 16.264], [0.125, 5.34, 16.27], [5.196, 4.245, 16.237], [0.813, 8.636, 16.294], [5.915, 7.518, 16.278], [1.074, 1.695, 17.54], [6.175, 0.594, 17.595], [3.251, 11.553, 17.536], [1.8, 4.978, 17.579], [6.911, 3.885, 17.569], [4.0, 2.796, 17.516], [2.512, 8.271, 17.583], [7.629, 7.169, 17.593], [4.717, 6.074, 17.544], [0.329, 10.449, 17.6], [5.428, 9.347, 17.61], [2.231, 3.161, 18.134], [7.332, 2.07, 18.15], [4.4, 0.991, 18.136], [2.945, 6.455, 18.156], [8.052, 5.357, 18.17], [5.139, 4.269, 18.139], [3.653, 9.747, 18.161], [0.746, 8.645, 18.19], [5.86, 7.534, 18.181], [1.489, 11.926, 18.15], [6.582, 10.812, 18.19], [2.638, 1.356, 18.742], [7.746, 0.251, 18.744], [4.81, 11.207, 18.744], [3.374, 4.636, 18.737], [0.464, 3.535, 18.731], [5.559, 2.454, 18.732], [4.09, 7.924, 18.741], [1.179, 6.824, 18.766], [6.284, 5.728, 18.786], [1.896, 10.118, 18.764], [7.001, 9.002, 18.804], [2.169, 3.173, 20.038], [7.266, 2.07, 20.044], [4.348, 0.999, 20.035], [2.876, 6.458, 20.057], [7.987, 5.362, 20.064], [5.11, 4.288, 20.046], [3.601, 9.74, 20.056], [0.689, 8.653, 20.086], [5.824, 7.546, 20.084], [1.442, 11.929, 20.05], [6.527, 10.814, 20.084]]}, "structure_relaxed_in_r2scan": {"lattice_angstrom": [[8.024, 0.0, 0.0], [0.0, 12.035, 0.0], [2.411, 4.487, 36.269]], "species": ["Ti", "Ti", "Ti", "Ti", "Ti", "Ti", "Ti", "Ti", "Ti", "Ti", "Ti", "H", "H", "H", "H", "H", "H", "H", "H", "H", "H", "H", "H", "H", "H", "H", "H", "H", "H", "H", "H", "H", "H", "Ti", "Ti", "Ti", "Ti", "Ti", "Ti", "Ti", "Ti", "Ti", "Ti", "Ti", "H", "H", "H", "H", "H", "P", "P", "P", "P", "P", "P", "In", "In", "In", "In", "In", "In", "P", "P", "P", "P", "P", "P", "Al", "Al", "Al", "Al", "Al", "Al", "P", "P", "P", "P", "P", "P", "In", "In", "In", "In", "In", "In", "P", "P", "P", "P", "P", "P", "Al", "Al", "Al", "Al", "Al", "Al", "P", "P", "P", "P", "P", "P", "In", "In", "In", "In", "In", "In", "P", "P", "P", "P", "P", "P", "Al", "Al", "Al", "Al", "Al", "Al", "P", "P", "P", "P", "P", "P", "In", "In", "In", "In", "In", "In", "P", "P", "P", "P", "P", "P", "Al", "Al", "Al", "Al", "Al", "Al", "P", "P", "P", "P", "P", "P", "H", "H", "H", "H", "H", "H", "Ti", "Ti", "Ti", "Ti", "Ti", "Ti", "Ti", "Ti", "Ti", "Ti", "Ti", "H", "H", "H", "H", "H", "H", "H", "H", "H", "H", "H", "H", "H", "H", "H", "H", "H", "H", "H", "H", "H", "H", "Ti", "Ti", "Ti", "Ti", "Ti", "Ti", "Ti", "Ti", "Ti", "Ti", "Ti", "H", "H", "H", "H", "H", "H", "H", "H", "H", "H", "H", "H", "H", "H", "H", "H", "H", "H", "H", "H", "H", "H", "Ti", "Ti", "Ti", "Ti", "Ti", "Ti", "Ti", "Ti", "Ti", "Ti", "Ti", "H", "H", "H", "H", "H", "H", "H", "H", "H", "H", "H", "H", "H", "H", "H", "H", "H", "H", "H", "H", "H", "H"], "cartesian_positions_angstrom": [[1.605, 3.474, -15.612], [5.989, 11.12, -15.606], [2.324, 6.748, -15.606], [5.274, 7.86, -15.615], [3.063, 10.031, -15.631], [0.899, 0.173, -15.616], [0.153, 8.915, -15.593], [7.428, 5.654, -15.596], [6.692, 2.372, -15.59], [3.816, 1.274, -15.557], [4.524, 4.554, -15.54], [7.15, 0.549, -15.047], [3.496, 8.219, -15.069], [7.858, 3.837, -15.032], [2.762, 4.942, -14.982], [6.431, 9.314, -14.989], [2.06, 1.651, -14.979], [1.32, 10.383, -14.989], [4.229, 11.494, -14.956], [5.685, 6.029, -14.967], [0.567, 7.11, -14.939], [4.95, 2.733, -14.878], [1.61, 3.485, -13.742], [5.295, 7.826, -13.742], [5.948, 11.162, -13.702], [0.94, 0.143, -13.724], [2.27, 6.812, -13.692], [3.014, 10.017, -13.715], [7.363, 5.626, -13.695], [0.095, 8.884, -13.669], [6.662, 2.34, -13.671], [4.434, 4.52, -13.619], [3.763, 1.264, -13.622], [7.223, 0.537, -13.197], [3.545, 8.213, -13.222], [7.877, 3.805, -13.169], [2.616, 5.014, -13.071], [6.328, 9.341, -13.062], [1.972, 1.675, -13.083], [1.245, 10.345, -13.09], [5.605, 5.996, -13.076], [4.166, 11.473, -13.039], [0.513, 7.1, -12.994], [4.898, 2.722, -12.915], [0.889, 5.24, -12.477], [7.574, 10.764, -12.438], [4.592, 9.636, -12.447], [3.89, 6.415, -12.417], [0.259, 2.017, -12.422], [3.002, 3.328, -11.467], [6.687, 7.565, -11.488], [1.908, 8.463, -11.506], [5.59, 0.619, -11.493], [2.324, 11.864, -11.438], [6.313, 4.171, -11.402], [2.024, 5.954, -10.279], [6.01, 10.091, -10.232], [1.999, 1.804, -9.758], [5.867, 2.284, -9.684], [6.048, 6.017, -9.614], [1.97, 10.087, -9.596], [3.885, 6.038, -8.366], [4.144, 10.024, -8.343], [0.185, 5.996, -8.332], [7.86, 10.054, -8.313], [7.985, 2.01, -8.296], [3.936, 1.995, -8.118], [0.018, 8.015, -7.03], [4.025, 8.025, -7.026], [0.035, 4.038, -6.997], [7.994, 12.02, -6.988], [3.966, 4.072, -6.969], [4.046, 11.974, -6.953], [6.028, -0.001, -5.658], [6.019, 4.022, -5.719], [6.031, 8.009, -5.712], [1.998, -0.011, -5.704], [1.994, 4.018, -5.657], [2.019, 8.038, -5.709], [6.018, 10.03, -4.14], [6.018, 2.006, -4.14], [6.018, 6.018, -4.14], [2.006, 10.03, -4.14], [2.006, 2.006, -4.14], [2.006, 6.018, -4.14], [0.0, 10.03, -2.588], [0.0, 2.006, -2.588], [0.0, 6.018, -2.588], [4.012, 10.03, -2.588], [4.012, 2.006, -2.588], [4.012, 6.018, -2.588], [0.0, 0.0, -1.294], [0.0, 4.012, -1.294], [0.0, 8.024, -1.294], [4.012, 12.035, -1.294], [4.012, 4.012, -1.294], [4.012, 8.024, -1.294], [6.018, 0.0, 0.0], [6.018, 4.012, 0.0], [6.018, 8.024, 0.0], [2.006, 0.0, 0.0], [2.006, 4.012, 0.0], [2.006, 8.024, 0.0], [6.018, 10.03, 1.552], [6.018, 2.006, 1.552], [6.018, 6.018, 1.552], [2.006, 10.03, 1.552], [2.006, 2.006, 1.552], [2.006, 6.018, 1.552], [0.0, 10.03, 3.104], [0.0, 2.006, 3.104], [0.0, 6.018, 3.104], [4.012, 10.03, 3.104], [4.012, 2.006, 3.104], [4.012, 6.018, 3.104], [0.0, 0.0, 4.398], [0.0, 4.012, 4.398], [0.0, 8.024, 4.398], [4.012, 12.035, 4.398], [4.012, 4.012, 4.398], [4.012, 8.024, 4.398], [6.024, -0.014, 5.677], [6.028, 4.019, 5.69], [6.027, 7.983, 5.713], [1.998, -0.015, 5.717], [1.999, 4.027, 5.677], [1.999, 8.05, 5.712], [6.014, 1.997, 7.21], [1.937, 2.027, 7.223], [6.02, 10.016, 7.221], [2.007, 6.026, 7.234], [6.113, 5.978, 7.306], [1.996, 10.032, 7.327], [3.98, 1.995, 8.685], [4.031, 6.01, 8.75], [7.975, 2.045, 8.819], [4.067, 10.027, 8.834], [7.962, 10.024, 8.844], [0.098, 5.946, 8.908], [3.986, 3.984, 9.982], [4.185, 7.976, 10.073], [7.864, 0.044, 10.074], [3.878, 0.045, 10.053], [0.091, 8.005, 10.148], [8.017, 3.95, 10.3], [2.168, 8.192, 11.308], [1.87, 11.862, 11.35], [5.756, 0.543, 11.407], [2.257, 3.316, 11.43], [5.835, 4.156, 11.414], [6.18, 7.687, 11.477], [0.502, 9.649, 12.153], [0.37, 5.323, 12.478], [7.713, 2.113, 12.482], [3.934, 9.736, 12.544], [3.267, 6.233, 12.505], [6.779, 10.628, 12.614], [2.078, 10.034, 13.026], [2.918, 1.333, 12.996], [7.916, 0.224, 13.004], [4.251, 7.86, 13.084], [3.796, 4.526, 13.099], [6.667, 5.749, 13.114], [5.984, 2.341, 13.115], [1.598, 6.698, 13.213], [7.303, 9.008, 13.305], [5.131, 11.069, 13.28], [0.746, 3.53, 13.25], [4.157, 2.705, 13.621], [3.309, 11.541, 13.694], [4.88, 6.054, 13.686], [1.192, 1.65, 13.699], [7.811, 7.181, 13.746], [7.005, 3.9, 13.759], [5.496, 9.258, 13.825], [2.008, 4.912, 13.788], [2.548, 8.241, 13.814], [0.413, 10.486, 13.829], [6.248, 0.536, 13.839], [2.881, 1.311, 14.934], [2.126, 10.085, 14.994], [3.66, 4.584, 14.999], [7.981, 0.221, 14.991], [4.317, 7.881, 15.016], [6.546, 5.71, 15.024], [5.81, 2.41, 15.018], [1.438, 6.775, 15.086], [5.041, 11.155, 15.124], [7.24, 8.951, 15.15], [0.716, 3.5, 15.104], [4.046, 2.78, 15.607], [3.272, 11.547, 15.64], [4.787, 6.073, 15.636], [1.132, 1.672, 15.62], [2.568, 8.262, 15.664], [7.701, 7.146, 15.702], [6.969, 3.886, 15.659], [0.391, 10.456, 15.688], [1.907, 4.953, 15.688], [5.473, 9.338, 15.726], [6.247, 0.598, 15.672], [1.531, 11.917, 16.245], [6.643, 10.817, 16.295], [3.707, 9.733, 16.264], [2.296, 3.136, 16.261], [7.396, 2.069, 16.253], [4.459, 0.965, 16.242], [3.028, 6.447, 16.262], [0.117, 5.332, 16.28], [5.204, 4.249, 16.243], [0.817, 8.632, 16.293], [5.927, 7.525, 16.287], [1.061, 1.714, 17.529], [6.154, 0.622, 17.562], [3.232, 11.558, 17.541], [1.79, 4.989, 17.571], [6.896, 3.901, 17.551], [3.977, 2.803, 17.517], [2.501, 8.27, 17.566], [7.615, 7.172, 17.587], [4.71, 6.09, 17.545], [0.315, 10.455, 17.581], [5.423, 9.374, 17.603], [2.223, 3.177, 18.159], [7.324, 2.092, 18.144], [4.387, 0.99, 18.143], [2.945, 6.461, 18.158], [8.045, 5.361, 18.177], [5.129, 4.274, 18.148], [3.645, 9.747, 18.164], [0.74, 8.64, 18.188], [5.86, 7.555, 18.199], [1.474, 11.936, 18.156], [6.589, 10.847, 18.186], [2.635, 1.362, 18.768], [7.742, 0.284, 18.76], [4.817, 11.215, 18.771], [3.374, 4.647, 18.76], [0.459, 3.55, 18.769], [5.556, 2.455, 18.746], [4.092, 7.932, 18.766], [1.183, 6.826, 18.783], [6.285, 5.735, 18.796], [1.893, 10.117, 18.776], [7.009, 9.029, 18.812], [2.145, 3.186, 20.057], [7.247, 2.113, 20.045], [4.32, 1.008, 20.044], [2.864, 6.48, 20.056], [7.97, 5.382, 20.076], [5.071, 4.301, 20.057], [3.584, 9.764, 20.062], [0.66, 8.665, 20.086], [5.789, 7.57, 20.102], [1.413, 11.948, 20.062], [6.512, 10.86, 20.078]]}}], "notes_on_the_results": {"notes": ["in cells 1, 2, 3 and 4 the two interfaces together are rich in the semiconductor's anions, as the search could choose among a face's endings and add atoms; a real contact with fewer to draw on could have another barrier", "the search could add or remove atoms at the chemical potentials given, as if from a reservoir, and the interface energy includes what that gained; had the two crystals been their only source, with pure elements left over or the alloy's proportions shifted, the same cells would give 1.34 J/m², or less if those elements reacted in turn", "the learned potential has this contact's own cell up to 6% from r²SCAN's, so its choice of cells, and the strain energy that the interface energy rests on, are less sure", "along (001) this ordered alloy is a stack of pure planes, and the search tried only three of each face's four endings, so which parent compound's layer meets the contact, and a surplus of up to a plane, may come from that limit or from only a slight preference"]}, "run_times": ["structure search with the learned potential PET-MAD, 8 runs (129 to 281 atoms): 721 to 2,482 s each on 16 vCPUs (AMD EPYC, Intel Xeon).", "r²SCAN relaxation in our DFT code, 4 runs (233 to 256 atoms): 227 to 576 s each on 16 vCPUs (AMD EPYC, Intel Xeon).", "r²SCAN single point in our DFT code (239 atoms): 378 s on 60 vCPUs (Intel Xeon).", "r²SCAN single point in our DFT code, 3 runs (233 to 256 atoms): 147 to 253 s each on 16 vCPUs (AMD EPYC)."]}